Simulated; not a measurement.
{"formula": "La2CeNpN4", "space_group": "P2/m", "property": "magnetic ground state among collinear orders", "method": {"name": "r²SCAN", "program": "dft", "known_error": "On compounds of Ce, Yb and the actinides in our tests, it told rightly whether a magnet has a net moment or is an antiferromagnet in 29 of 41, and gave moments to 30 of 43 that have no magnetic order."}, "notes": ["The moments are spins alone, and a site's is that within a sphere whose radius is about 0.4 of its atom's shortest bond.", "A label such as N1 counts that element's sites, in the structure's order.", "The values with spin–orbit coupling rest on a further run, with no atom moved and the spins started along c. All the others leave it out. A small change in an actinide's spin doesn't show that the coupling matters little.", "r²SCAN leaves the 4f electron of trivalent Ce at the Fermi level, which can make an insulator a metal. A partly filled 4f shell has several states in r²SCAN, and a calculation can end in one that is up to 0.1 eV per atom above the lowest.", "A partly filled 5f shell has several states in r²SCAN, and a calculation can end in one that is up to 0.1 eV per atom above the lowest, with another gap and another ranking of the magnetic orders. In our tests, r²SCAN's volumes for metals with moments on uranium, plutonium or americium ran from 6% too small to 15% too large.", "The moments on neptunium are the spins alone, without the orbital moment, which opposes the spin and is usually as large or larger. The real moments on neptunium, and their order, may be quite different, and in many such metals they vanish.", "DFT can miss strong correlation in the 5f bands of neptunium, so the real states at the Fermi level may be quite different.", "r²SCAN can give a metal moments that are too large, or that the real one lacks, and can choose the wrong order.", "The moment on Ce is the spin alone, without the orbital moment, which opposes the spin and is usually larger."], "caution": "Some of these results are doubtful; see the notes after them.", "structure": {"cell": {"a": 6.266, "b": 3.62, "c": 6.322, "beta": 109.25}, "sites": [["La", "1a", 0, 0, 0], ["La", "1e", 0.5, 0.5, 0], ["Ce", "1f", 0, 0.5, 0.5], ["Np", "1g", 0.5, 0, 0.5], ["N", "2m", 0.2509, 0, 0.7244], ["N", "2n", 0.2672, 0.5, 0.2788]], "relaxed_in": "r²SCAN", "starting_structure": "a calculated one from the Alexandria database"}, "values": {"magnetic_order": "antiferromagnetic", "kind_of_order_is_decided_in_this_method": true, "net_moment_μB_per_formula_unit": 0.0, "site_moments_μB": {"Ce": [0.5, -0.5], "Np": [2.76, -2.76], "N1": [0.06, -0.06], "N2": [0.08, -0.08]}, "with_spin_orbit": {"sizes_of_spin_moments_μB": {"Ce": 0.48, "Np": 2.57}}, "without_it_on_the_same_k_points": {"sizes_of_spin_moments_μB": {"Ce": 0.5, "Np": 2.75}}, "list_of_orders": [{"order": "the ground state's order (spins opposed in none of the Np–Np pairs at 3.62 Å, none at 6.27 Å, all at 6.32 Å and none of the Ce–Np pairs at 3.62 Å)", "energy_meV_per_magnetic_atom": -9.9}, {"order": "parallel spins", "energy_meV_per_magnetic_atom": 0}, {"order": "spins opposed in none of the Np–Np pairs at 3.62 Å, all at 6.27 Å, none at 6.32 Å and half of the Ce–Np pairs at 3.62 Å", "energy_meV_per_magnetic_atom": 2.8}, {"order": "spins opposed in all of the Np–Np pairs at 3.62 Å, none at 6.27 Å, none at 6.32 Å and half of the Ce–Np pairs at 3.62 Å", "energy_meV_per_magnetic_atom": 15.9}]}, "ground_state": {"method": "r²SCAN", "program": "dft", "energy_above_hull_meV_per_atom": 0}, "notes_on_the_results": {"notes": ["By their coarse meshes of k-points, the list's energies can be several meV off.", "Np spins are parallel out to 6.27 Å, and opposed in all of the Np–Np pairs at 6.32 Å and in none at 7.24 Å. Ce spins are parallel out to 6.27 Å, and opposed in all of the Ce–Ce pairs at 6.32 Å and in none at 7.24 Å. The spins form alternating (001) layers, 6.0 Å apart.", "This is the lowest state found from 11 collinear starts. The list's distances and energies, per Ce or Np atom, are from rougher runs with fewer k-points, on the structure relaxed from parallel spins. With the two compared states relaxed and with the full k-points, this state lies 9.4 meV per Ce or Np atom below parallel spins. The list leaves out further states, from +7.2 up."]}}